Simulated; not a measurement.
{"formula": "KVOBr4", "space_group": "C2", "property": "band gap", "method": {"name": "HSE06, without phonons or spin–orbit coupling, but for the values that name the coupling", "program": "dft", "known_error": "We have no test on such crystals, and in our tests on other compounds of early transition metals HSE06 was usually wider than the measured gap, mostly an edge of absorption, by 0.4 to 1.0 eV."}, "notes": ["HSE06's band edges were sought on its k-mesh, at points where the ground state's bands lie at or near their edges, and where its own levels pointed to a narrower gap. So a place that symmetry doesn't fix is usually taken from those bands, and is only rough.", "Coordinates of k are in the reciprocal axes of the conventional cell."], "values": {"band_gap_eV": 1.89, "gap_type": "indirect", "valence_top_at": "near k = (0.92, 0.32, 0)", "conduction_bottom_at": "Γ", "least_direct_gap_eV": 1.95, "least_direct_gap_at": "near k = (0.58, 0, 0.01)", "band_gap_with_spin_orbit_eV": 1.86}, "structure": {"cell": {"a": 12.672, "b": 4.078, "c": 7.344, "beta": 107.56}, "sites": [["K", "2a", 0, 0, 0], ["V", "2b", 0, 0.4035, 0.5], ["O", "2b", 0, 0.0161, 0.5], ["Br", "4c", 0.139, 0.5045, 0.3399], ["Br", "4c", 0.1449, 0.5022, 0.8045]], "relaxed_in": "r²SCAN+rVV10", "starting_structure": "a calculated one from the Alexandria database"}, "ground_state": {"method": "r²SCAN+rVV10", "program": "dft", "energy_above_hull_meV_per_atom": 15, "band_gap_eV": 0.97, "magnetic_order": "none"}, "notes_on_the_results": {"notes": ["The gap with spin–orbit coupling is HSE06's, less the 0.03 eV that the coupling takes from the gap in r²SCAN on this structure."]}, "run_times": {"this_property": ["HSE06 single point with band energies (7 atoms, 100 k-points, bands at 5 k-points): 21 s on 16 vCPUs (Intel Xeon).", "r²SCAN single point, 2 runs (7 atoms): 9 s (60 k-points) and 20 s (225 k-points) on 4 vCPUs (Intel Xeon).", "r²SCAN single point with band energies (7 atoms, 135 k-points, bands at 216 k-points): 12 s on 16 vCPUs (Intel Xeon).", "r²SCAN single point with band energies (7 atoms, 135 k-points, bands at 24 k-points): 13 s on 4 vCPUs (Intel Xeon).", "r²SCAN+SOC single point with band energies (7 atoms, 100 k-points, with a search for the band edges over many further k-points): 16 s on 16 vCPUs (AMD EPYC).", "Together these used 16 vCPU-minutes.", "Of these, the runs added for a study of the band edges with spin–orbit coupling (methods run: r²SCAN, r²SCAN+SOC) used 10 vCPU-minutes.", "A calculation may also rest on runs that weren't added for it."]}}